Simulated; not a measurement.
{"formula": "Y2NiAlSi", "space_group": "Imm2", "property": "Bader charges", "method": {"name": "r²SCAN, with Bader's analysis of the density", "program": "our DFT code", "known_error": "In our tests on over 100 crystals, our DFT code's and VASP's mean charges of an element differed by 0.01 e in the median, and by about 0.3 e at most, in perchlorates, where our DFT code's match a calculation with all the electrons."}, "notes": ["A Bader charge is not an oxidation state: in a salt it's usually smaller, and in an alloy it also counts how the atoms share the space.", "Our own script averages the atoms' charges, and gives any maximum of the density on a bond between two like atoms of a non-metal or metalloid to those atoms.", "Electrons between the atoms, as in an electride, count as an atom's unless the density has a maximum there."], "caution": "The crystal's structure or ground state is in some doubt; see the notes after the results.", "values": {"mean_charges_e": {"Y": 1.55, "Ni": -1.56, "Al": 0.41, "Si": -1.95}, "mean_basin_volumes_Å3": {"Y": 16.3, "Ni": 22.1, "Al": 16.9, "Si": 26.9}}, "structure": {"cell": {"a": 4.026, "b": 8.747, "c": 5.599}, "sites": [["Y", "4d", 0, 0.2938, 0], ["Ni", "2a", 0, 0, 0.2923], ["Al", "2b", 0, 0.5, 0.5126], ["Si", "2a", 0, 0, 0.7177]], "relaxed_in": "r²SCAN", "starting_structure": "a calculated one from the Open Quantum Materials Database"}, "ground_state": {"method": "r²SCAN", "program": "our DFT code", "energy_above_hull_meV_per_atom": 110, "magnetic_order": "ferromagnetic", "kind_of_order_is_decided_in_this_method": false}, "notes_on_the_results": {"notes": ["The remaining notes are on the crystal's structure and ground state.", "The magnetic order is undecided, since a rougher run with opposed spins, which are slight within the atomic spheres, ended near or below parallel spins and wasn't followed up. DFT often gives a metal weak moments that the real one lacks, so this one's may not be real."]}, "run_times": {"this_property": ["Our DFT code, r²SCAN single point with Bader charges (5 atoms, 864 k-points, spin-polarised): 1.9 min on 4 vCPUs (AMD EPYC)."]}}